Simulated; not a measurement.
{"formula": "Pb2(CO3)F2", "space_group": "Pbcn", "property": "band gap", "method": {"name": "HSE06, without phonons or spin–orbit coupling, but for the values that name the coupling", "program": "dft", "known_error": "In our tests on ten halides of Tl or Pb, HSE06 without spin–orbit coupling missed the measured gap by 0.3 eV on average, either way."}, "notes": ["HSE06's band edges were sought on its k-mesh, at points where the ground state's bands lie at or near their edges, and where its own levels pointed to a narrower gap. So a place that symmetry doesn't fix is usually taken from those bands, and is only rough.", "The change that spin–orbit coupling makes to the gap is from HSE06 made self-consistent with it.", "In our tests on five halides of Tl or Pb, HSE06's gap with the coupling was 0.4 to 1.0 eV narrower than the measured one.", "Coordinates of k are in the reciprocal axes of the conventional cell."], "structure": {"cell": {"a": 8.074, "b": 8.341, "c": 6.83}, "sites": [["Pb", "8d", 0.1841, 0.1581, 0.0522], ["C", "4c", 0, 0.5188, 0.25], ["O", "4c", 0, 0.6731, 0.25], ["O", "8d", 0.1302, 0.4417, 0.1943], ["F", "8d", 0.1124, 0.1123, 0.3988]], "relaxed_in": "r²SCAN", "starting_structure": "a calculated one from the Materials Project"}, "values": {"band_gap_eV": 4.91, "gap_type": "indirect", "valence_top_at": "Γ", "conduction_bottom_at": "near k = (0, 0, 0.3)", "least_direct_gap_eV": 4.97, "least_direct_gap_at": "Γ", "band_gap_with_spin_orbit_eV": 4.52, "least_direct_gap_with_spin_orbit_eV": 4.58}, "ground_state": {"method": "r²SCAN", "program": "dft", "energy_above_hull_meV_per_atom": 0, "band_gap_eV": 4.02, "band_gap_with_spin_orbit_eV": 3.63, "magnetic_order": "none"}, "notes_on_the_results": {"notes": ["At their nearest, the two edges' k-points lie 0.28 Å⁻¹ apart."]}, "run_times": {"this_property": ["HSE06 single point with band energies, 2 runs (32 atoms): 24 s (8 k-points, bands at 1 k-point) and 47 s (3×3×3 k-mesh, bands at 8 k-points) on 16 vCPUs (AMD EPYC).", "HSE06+SOC single point with band energies (32 atoms, 8 k-points, bands at 1 k-point): 2.2 min on 32 vCPUs (AMD EPYC).", "Together these used 89 vCPU-minutes."]}}